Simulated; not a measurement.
{"formula": "CaCu2GaF8", "space_group": "C2/m", "property": "lattice thermal conductivity", "of": {"temperature_K": 300}, "method": {"name": "harmonic phonons by finite displacements in r²SCAN", "program": "Our DFT code for the forces and phonopy 4.13 for the interpolation, with our own scripts for the force constants and sums", "known_error": "In our tests of r²SCAN, 11 of 136 crystals with a measured structure had an imaginary mode, and in 7 crystals whose lowest mode was at 20i to 73i cm⁻¹, VASP's lay within 9 cm⁻¹ of it."}, "notes": ["The electrons are smeared by 0.15 eV, which weakens any anomaly that comes from the Fermi surface.", "The k-points can move a metal's low modes far: in our tests a denser mesh raised one by half in one metal, and made a large imaginary one real in another.", "The spectrum is that of this magnetic state, and weak moments that the real metal lacks could hide an instability.", "Wavevectors q are in the reciprocal axes of the conventional cell.", "The remaining notes are on the crystal's structure and ground state.", "Without a U, r²SCAN can turn an insulating oxide or halide with moments into a metal.", "r²SCAN can give a metal moments that are too large, or that the real one lacks, and can choose the wrong order."], "caution": "The crystal's structure or ground state is in some doubt; see the notes after the results.", "values": {"conductivity_W_per_m_K": null}, "structure": {"cell": {"a": 6.893, "b": 6.727, "c": 6.633, "beta": 95.32}, "sites": [["Ca", "2a", 0, 0, 0], ["Cu", "4i", 0.4836, 0, 0.7425], ["Ga", "2c", 0, 0, 0.5], ["F", "4i", 0.2755, 0, 0.518], ["F", "4i", 0.3186, 0, 0.0277], ["F", "8j", 0.0042, 0.1909, 0.7129]], "relaxed_in": "r²SCAN", "starting_structure": "a calculated one from the Alexandria database"}, "ground_state": {"method": "r²SCAN", "program": "our DFT code", "energy_above_hull_meV_per_atom": 83, "magnetic_order": "ferromagnetic", "kind_of_order_is_decided_in_this_method": false}, "notes_on_the_results": {"notes": ["No conductivity was calculated, since the Boltzmann equation needs every phonon to be real.", "There are imaginary modes at 1 of the 6 wavevectors that were calculated. The lowest calculated mode is 26i cm⁻¹ at q = (0, 0, 1/2). It has 45% of its kinetic energy on Ca, 42% on F and 12% on Cu, and moves the atoms mostly along b. Ca moves furthest. So in r²SCAN the crystal would distort at 0 K, but that functional can invent such a mode in a magnetic metal. In our test it gave a stable ferromagnet (hcp Co) a mode of about 250i cm⁻¹ in two codes, where PBEsol has a real one at 266 cm⁻¹. The interpolation between the waves goes down to 44i cm⁻¹, which may be its own error.", "The remaining notes are on the crystal's structure and ground state.", "The magnetic order is undecided, since the lowest states are too close to rank with confidence.", "The ground state's Fermi level lies about 0.2 eV above a gap of about 0.7 eV, with 1 electron between them for every 12 atoms, and about 0.1 eV below a gap of about 1.4 eV, with 1 hole between them for every 12 atoms."]}, "run_times": {"this_property": ["Our DFT code, r²SCAN single point, 158 runs (spin-polarised): from 25 s (12 atoms, 512 k-points) to 9.1 min (24 atoms, 588 k-points) on 16 vCPUs, summing to 6.6 h.", "phonopy, phonon spectrum and thermal properties from given force constants (12 atoms): 3 s on 4 vCPUs (AMD EPYC).", "phonopy, phonon density of states from given force constants (12 atoms): 2 s on 4 vCPUs (AMD EPYC).", "Together these used 106 vCPU-hours."]}}